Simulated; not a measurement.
{"film": "amorphous Ga–Zn oxide (Ga:Zn = 2:1)", "defect": "one added H", "series": "Added H atoms in amorphous Ga–Zn oxide (Ga:Zn = 2:1), from site to site", "method": "Plane-wave PAW DFT in our DFT code, at the one k-point (¼, ¼, ¼) and at the film's own fixed lattice. r²SCAN found the structures, with the middle of a smooth cutoff at 330 eV in the searches and then at 540 eV. HSE06, DD-PBE0 and HISS are single points at those structures, at 510 eV. DD-PBE0 has 1/ε∞ = 0.313 of exact exchange, by the film's calculated ε∞, and HISS is a double range-separated hybrid. An even number of electrons was relaxed without spin, and then tested for a lower magnetic state in r²SCAN, but in the hybrids only at saddles with a narrow gap. \"HSE06, relaxed\" is no single point, but has each structure converged again in HSE06. At each charge DFT relaxed starting structures about the site, and for a full shell that stayed there a learned potential proposed more. The lowest form at the site was taken, which needn't be the lowest in the cell. Where hops were searched, it then settled, step by step, into any lower minimum that it reaches with its electrons kept, either over less than 0.2 eV or, if that minimum is no hop away, by a way no higher than its lowest hop. Values are for the settled form unless they say otherwise. H was searched throughout one sphere, of radius 3.5 Å about an O, so its forms lie at different places. At +1 it's a hydroxyl. At −1 it was searched as H⁻ on metal, and separately as a hydroxyl beside two electrons that metals trap within 4.2 Å of the H, and a level takes the lower of those in each method unless it says otherwise. That second search mostly began by drawing two metals together as the O between them made way. It had no learned potential, hops or settling, so how fast its form arises is unknown, and charge 0 wasn't started from it. A hop moves an O or H by over 1.5 Å to another site, or changes what an H is bonded to. It keeps any trapped electrons at every minimum and saddle on its way, and in r²SCAN has a barrier back of at least 0.15 eV. Its barrier is r²SCAN's highest saddle over the start, with no zero-point energy or correction for images. Where it has several, those within 0.1 eV of that one were tested too, and some lower ones, as where its prefactor is large. Its rate adds the waiting time over any of them that lengthens the wait by a quarter or more in some method. An untested one may still be the slowest. A rate is along that one way, and counts no time in any minimum but the start. A hop's end may fall further. A single hop may be undone, so these aren't the activation energies of diffusion. Climbing-image nudged elastic bands (NEBs) ran towards the likeliest neighbouring minima. A saddle was sought at each hump, and any that converged was relaxed down both sides, until saddles, or NEBs with no hump, joined the two ends, or a few rounds had run. The lowest hops found are given, with each sort of end in turn. Rates are from harmonic transition-state theory with quantum modes and no thermal expansion, times Skodje and Truhlar's tunnelling factor for a parabolic barrier. A prefactor is one saddle's rate divided by exp(−barrier/kT), so it includes the zero-point energy, which the barrier leaves out. Every method's rate has r²SCAN's prefactor, in which any other mode within 15 cm⁻¹ of zero counts as 15. The modes are the whole cell's, at the lower cutoff. Structures and charges are r²SCAN's. In, Ga and Zn count as bonded to O within 2.65, 2.35 and 2.5 Å, and to H within 2.45, 2.2 and 2.25. A bond to O is broken or made if it passes that by 0.15 Å on both sides. Coordinates are in Å from the O, the vacant site, the H or the middle of two H.", "film's_making": "The film is modelled by 8 cubic, periodic and stoichiometric cells of 168 atoms, with no surface and no hydrogen of their own. A learned potential cooled each from a melt, at 10 K/ps from 1,900 to 700 K, at no pressure. r²SCAN relaxed the cells to zero pressure, though a cube keeps a shear stress of about 1 GPa, and aged them: it put a vacancy (neutral, and +2) or a proton at each O, or a hydride beside each metal atom, relaxed, undid that and relaxed again, and kept any form that was over 0.04 eV lower with no O–O or metal–metal bond. A wider search can still find lower ones. A sputtered or ALD film isn't made so, and its structure may differ.", "known_errors": "At 34 sites r²SCAN's search was repeated with twice the effort and another seed. Of their 50 lowest barriers, 37 stayed within 0.05 eV. The rest moved by a median of 24%, and three several-fold, mostly as the defect began in another form. At the full cutoff and with opposite finite differences, 12 hops' r²SCAN prefactors moved by 0.08 of a decade (root mean square; 20%), but the harmonic approximation itself wasn't tested. Converged again in cells eight times as large, in r²SCAN at the lower cutoff, 61 barriers moved by 0.10 eV (root mean square; 12% of their mean), and most where the defect rearranges the film widely. Nine more had saddles whose filled level lay over r²SCAN's conduction edge or within 0.3 eV of it, and at least four of those ionised. Even with their electrons kept at the defect, the nine fell by 25% on average (17% in HSE06 at those structures), and two by over 75%. At the same structures, 31 r²SCAN barriers differed in VASP by 0.05 eV (root mean square; 6%). Against the RPA at the same structures, 36 barriers of defects with H were on average 12% lower in r²SCAN, and 7 to 8% in HSE06 and DD-PBE0, while HISS's scattered by 12%. For 24 of bare vacancies, the root mean square difference was 5% in HSE06 and DD-PBE0, 10% in r²SCAN and 14% in HISS. ", "lab_check": "We found no measurement of single hops in a film, or of H⁻'s, so only H⁺'s long-range diffusion was tested. For H⁺ in crystalline In₂O₃, HSE06's diffusivity at 450 °C was 6 times the measured one, within our bar of 30 times, but its activation energy was 44% (0.21 eV) too high, which misses our bar of 25%. In amorphous InGaZnO₄, HSE06's diffusivity (a geometric mean of eight cells) was off from four measured ones by a factor of 12 (from the logarithms' root mean square), within the bar of 30, being about 12 times too low at 100 °C and 19 times too high at 400. Its activation energy was 54% (0.44 eV) over the slope through those four, which misses the bar of 25%, and the other methods' were 46 to 68% over. The search was widened after the first comparison, in which HSE06 had a factor of 14 and 61%. The four are from one study, by way of a later paper's figure, of films rich in H whose ratio we took to be 1:1:1, and don't lie on one line: deuterium's slope up to 200 °C is 0.89 eV, and H's from 300 °C is 1.29. In crystalline ZnO, where we set no bar as measured slopes disagree, HSE06's diffusivity at 300 °C was about 85 times two measured ones, which traps may lower. Models of films' anneals and transistors' drift that were built on like calculations have missed their tests against measurements.", "cell": {"atoms": "Ga48 Zn24 O96", "side_Å": 12.84, "film's_density_g/cm³": 5.08}, "site": "cell 6, site 79, an O that was chosen at random, apart from its cell's others", "charges": [{"charge": "+1", "start": {"hydrogen_is": "a hydroxyl", "hydrogen": [{"nearest_O_Å": 0.974, "next_O_Å": 2.15, "between_those_O_Å": 3.02, "nearest_O's_metals": "Ga at 1.94 Å (4 O), Zn at 2.11 Å (4 O), Zn at 2.14 Å (4 O)", "Bader_charge_e": 0.61}]}, "search": "17 relaxations at neighbouring places, 37 NEBs and 44 saddles", "hops": [{"hop": "the proton moves to another O", "saddles_on_the_way": 1, "H_moves_Å": [1.73], "film's_change": {"furthest_move": "Zn by 0.30 Å"}, "saddle": {"its_unstable_mode_moves_most": "H", "hydrogen": [{"nearest_O_Å": 1.225, "next_O_Å": 1.3, "between_those_O_Å": 2.52, "nearest_O's_metals": "Ga at 1.94 Å (4 O), Ga at 1.97 Å (4 O), Zn at 2.16 Å (4 O)", "Bader_charge_e": 0.61}], "atoms_within_3.5_Å_of_the_moving_H_xyz": "H 0.00 0.00 0.00; O 1.15 -0.25 0.35; O -1.23 0.18 -0.38; Ga -1.42 -1.65 -0.73; Ga 1.58 1.57 0.98; O -0.51 -2.44 0.60; Ga 2.58 -0.21 -0.95; O -0.06 2.37 1.43; Zn 1.35 -2.31 0.95; Zn -1.64 1.27 -2.07; O 2.37 1.63 -0.77; Zn -2.80 0.85 0.84; O -0.66 -2.05 -2.37", "imaginary_wavenumber_cm⁻¹": 1115}, "end": {"hydrogen_is": "a hydroxyl", "hydrogen": [{"nearest_O_Å": 0.979, "next_O_Å": 2.16, "between_those_O_Å": 2.73, "nearest_O's_metals": "Ga at 1.94 Å (4 O), Ga at 2.06 Å (5 O), Zn at 2.22 Å (4 O)", "Bader_charge_e": 0.61}]}, "end_over_the_start_eV": {"r²SCAN": 0.38, "HSE06": 0.37, "DD-PBE0": 0.38, "HISS": 0.4}, "barrier_eV": {"r²SCAN": 0.67, "HSE06": 0.7, "DD-PBE0": 0.75, "HISS": 0.81, "HSE06, relaxed": 0.7}, "barrier's_range_across_methods": {"eV": 0.14, "percent_of_their_mean": 19}, "zero-point_change_eV": -0.14, "rates": {"100 °C": {"prefactor_THz": 480.0, "log10_of_the_rate_per_second": {"r²SCAN": 5.6, "HSE06": 5.3, "DD-PBE0": 4.6, "HISS": 3.8, "HSE06, relaxed": 5.2}, "range_in_decades": 1.9, "H's_rate_over_D's": 5.6}, "250 °C": {"prefactor_THz": 100.0, "log10_of_the_rate_per_second": {"r²SCAN": 7.6, "HSE06": 7.3, "DD-PBE0": 6.8, "HISS": 6.2, "HSE06, relaxed": 7.3}, "range_in_decades": 1.3, "H's_rate_over_D's": 3.4}, "400 °C": {"prefactor_THz": 49.0, "log10_of_the_rate_per_second": {"r²SCAN": 8.7, "HSE06": 8.5, "DD-PBE0": 8.1, "HISS": 7.6, "HSE06, relaxed": 8.4}, "range_in_decades": 1.0, "H's_rate_over_D's": 2.6}}, "notes": ["At the end, relaxing in HSE06 led to another structure, with a move of 0.7 Å, so that has no value."]}, {"hop": "the proton moves to another O", "saddles_on_the_way": 2, "at_the_highest": "H turns on its O", "H_moves_Å": [3.01], "film's_change": {"furthest_move": "Zn by 0.43 Å"}, "saddle": {"its_unstable_mode_moves_most": "H", "hydrogen": [{"nearest_O_Å": 0.959, "next_O_Å": 2.4, "between_those_O_Å": 3.01, "nearest_O's_metals": "Ga at 1.86 Å (4 O), Zn at 2.00 Å (4 O)", "Bader_charge_e": 0.55}], "atoms_within_3.5_Å_of_the_moving_H_xyz": "H 0.00 0.00 0.00; O 0.00 -0.54 0.79; Zn -0.17 0.94 -1.97; Ga 0.33 -2.32 0.34; O -1.08 -0.70 -2.02; Zn -1.46 0.19 1.95; O -1.21 2.15 -0.98; O 1.59 1.48 -2.14; O 1.08 -2.61 -1.32; O -1.41 2.17 1.84; O 1.65 1.60 2.41; O -1.41 -3.07 0.06; Ga -0.95 3.31 0.44", "imaginary_wavenumber_cm⁻¹": 416}, "end": {"hydrogen_is": "a hydroxyl", "hydrogen": [{"nearest_O_Å": 0.988, "next_O_Å": 1.75, "between_those_O_Å": 2.6, "nearest_O's_metals": "Ga at 1.91 Å (4 O), Ga at 1.96 Å (5 O), Zn at 2.38 Å (4 O)", "Bader_charge_e": 0.61}]}, "end_over_the_start_eV": {"r²SCAN": 0.5, "HSE06": 0.5, "DD-PBE0": 0.5, "HISS": 0.51, "HSE06, relaxed": 0.5}, "barrier_eV": {"r²SCAN": 0.88, "HSE06": 0.9, "DD-PBE0": 0.9, "HISS": 0.9, "HSE06, relaxed": 0.91}, "barrier's_range_across_methods": {"eV": 0.03, "percent_of_their_mean": 3}, "zero-point_change_eV": -0.02, "rates": {"100 °C": {"prefactor_THz": 19.0, "log10_of_the_rate_per_second": {"r²SCAN": 1.4, "HSE06": 1.1, "DD-PBE0": 1.2, "HISS": 1.2, "HSE06, relaxed": 1.0}, "range_in_decades": 0.4, "H's_rate_over_D's": 1.6}, "250 °C": {"prefactor_THz": 19.0, "log10_of_the_rate_per_second": {"r²SCAN": 4.8, "HSE06": 4.6, "DD-PBE0": 4.6, "HISS": 4.6, "HSE06, relaxed": 4.5}, "range_in_decades": 0.3, "H's_rate_over_D's": 1.4}, "400 °C": {"prefactor_THz": 19.0, "log10_of_the_rate_per_second": {"r²SCAN": 6.7, "HSE06": 6.5, "DD-PBE0": 6.6, "HISS": 6.6, "HSE06, relaxed": 6.5}, "range_in_decades": 0.2, "H's_rate_over_D's": 1.4}}}, {"hop": "the proton moves to another O", "saddles_on_the_way": 3, "H_moves_Å": [3.47], "film's_change": {"furthest_move": "Ga by 1.06 Å", "move_over_0.5_Å": "1 Ga", "bonds_broken": "1 Ga–O", "bonds_made": "1 Ga–O"}, "saddle": {"its_unstable_mode_moves_most": "H", "hydrogen": [{"nearest_O_Å": 1.22, "next_O_Å": 1.27, "between_those_O_Å": 2.48, "nearest_O's_metals": "Ga at 1.87 Å (4 O), Zn at 2.05 Å (4 O), Zn at 2.09 Å (4 O)", "Bader_charge_e": 0.61}], "atoms_within_3.5_Å_of_the_moving_H_xyz": "H 0.00 0.00 0.00; O 0.65 0.98 0.34; O -0.64 -1.09 -0.13; Ga 2.16 -0.12 0.36; Ga -2.30 -0.44 0.44; O -0.27 1.04 -2.25; Zn -0.54 1.88 1.75; O 2.13 -0.79 -1.35; Zn 0.79 2.32 -1.26; Ga -0.27 -2.60 -1.19; O -2.10 0.71 1.84; O 2.26 -1.43 1.56; Ga 0.84 -0.22 -3.01; O -2.94 0.75 -0.94; Ga -2.07 1.16 -2.53", "imaginary_wavenumber_cm⁻¹": 993}, "end": {"hydrogen_is": "a hydroxyl", "hydrogen": [{"nearest_O_Å": 0.999, "next_O_Å": 1.72, "between_those_O_Å": 2.7, "nearest_O's_metals": "Ga at 1.92 Å (4 O), Ga at 1.93 Å (4 O)", "Bader_charge_e": 0.62}]}, "end_over_the_start_eV": {"r²SCAN": 0.62, "HSE06": 0.61, "DD-PBE0": 0.61, "HISS": 0.62, "HSE06, relaxed": 0.61}, "barrier_eV": {"r²SCAN": 1.1, "HSE06": 1.13, "DD-PBE0": 1.17, "HISS": 1.23, "HSE06, relaxed": 1.13}, "barrier's_range_across_methods": {"eV": 0.13, "percent_of_their_mean": 12}, "zero-point_change_eV": -0.13, "other_saddles_that_slow_it": [{"over_r²SCAN's_highest_eV": {"r²SCAN": -0.05, "HSE06": -0.07, "DD-PBE0": -0.08, "HISS": -0.1}, "imaginary_wavenumber_cm⁻¹": 116, "zero-point_change_eV": -0.02, "prefactor_THz": {"100 °C": 6.0, "250 °C": 5.8, "400 °C": 5.6}}], "rates": {"100 °C": {"prefactor_THz": 260.0, "log10_of_the_rate_per_second": {"r²SCAN": -1.3, "HSE06": -1.6, "DD-PBE0": -2.0, "HISS": -2.7, "HSE06, relaxed": -1.7}, "range_in_decades": 1.3, "H's_rate_over_D's": 1.2}, "250 °C": {"prefactor_THz": 91.0, "log10_of_the_rate_per_second": {"r²SCAN": 2.6, "HSE06": 2.4, "DD-PBE0": 2.2, "HISS": 1.7, "HSE06, relaxed": 2.4}, "range_in_decades": 1.0, "H's_rate_over_D's": 1.3}, "400 °C": {"prefactor_THz": 52.0, "log10_of_the_rate_per_second": {"r²SCAN": 4.8, "HSE06": 4.7, "DD-PBE0": 4.5, "HISS": 4.1, "HSE06, relaxed": 4.7}, "range_in_decades": 0.8, "H's_rate_over_D's": 1.3}}, "notes": ["Its rates, and H's over D's (in r²SCAN), count the other saddle given too, while the barrier and the prefactor beside them are those of r²SCAN's highest alone. A height over it is from single points at both saddles, as the search left them, with spin tested only at a narrow gap. Relaxed HSE06 takes HSE06's."]}]}, {"charge": "−1", "start": {"hydrogen_is": "H on metal", "hydrogen": [{"nearest_O_Å": 2.489, "its_metals": "Ga at 1.58 Å (3 O), Zn at 2.10 Å (4 O)", "Bader_charge_e": -0.42}]}, "search": "22 relaxations at neighbouring places, 20 NEBs and 28 saddles", "hops": [{"hop": "H moves among the metals", "saddles_on_the_way": 1, "H_moves_Å": [1.59], "film's_change": {"furthest_move": "Ga by 1.03 Å", "move_over_0.5_Å": "1 Ga and 3 O", "bonds_made": "1 Ga–O"}, "saddle": {"its_unstable_mode_moves_most": "H", "hydrogen": [{"nearest_O_Å": 2.406, "its_metals": "Zn at 1.60 Å (3 O)", "Bader_charge_e": -0.43}], "atoms_within_3.5_Å_of_the_moving_H_xyz": "H 0.00 0.00 0.00; Zn -0.31 -0.11 1.57; Ga 0.17 1.47 -1.63; O 0.30 -0.20 -2.38; O 1.42 2.02 -0.42; O -0.92 1.93 1.45; Zn 2.38 0.76 0.91; O 0.89 -2.54 -0.16; Zn 0.09 -2.03 -1.81; O 0.76 -1.53 2.49; O -2.09 -0.43 2.29; O -1.36 2.57 -1.29; Ga -2.32 2.22 0.35; O 1.55 1.70 2.41; O -1.81 -2.02 -2.11", "imaginary_wavenumber_cm⁻¹": 135}, "end": {"hydrogen_is": "H on metal", "hydrogen": [{"nearest_O_Å": 2.518, "its_metals": "Zn at 1.67 Å (4 O), Zn at 1.69 Å (4 O)", "Bader_charge_e": -0.42}]}, "end_over_the_start_eV": {"r²SCAN": 0.03, "HSE06": 0.03, "DD-PBE0": 0.01, "HISS": 0.01, "HSE06, relaxed": 0.03}, "barrier_eV": {"r²SCAN": 0.36, "HSE06": 0.37, "DD-PBE0": 0.35, "HISS": 0.34, "HSE06, relaxed": 0.38}, "barrier's_range_across_methods": {"eV": 0.04, "percent_of_their_mean": 11}, "zero-point_change_eV": 0.0, "rates": {"100 °C": {"prefactor_THz": 6.1, "log10_of_the_rate_per_second": {"r²SCAN": 7.9, "HSE06": 7.7, "DD-PBE0": 8.0, "HISS": 8.3, "HSE06, relaxed": 7.7}, "range_in_decades": 0.6, "H's_rate_over_D's": 1.4}, "250 °C": {"prefactor_THz": 6.2, "log10_of_the_rate_per_second": {"r²SCAN": 9.3, "HSE06": 9.2, "DD-PBE0": 9.4, "HISS": 9.6, "HSE06, relaxed": 9.2}, "range_in_decades": 0.4, "H's_rate_over_D's": 1.2}, "400 °C": {"prefactor_THz": 6.2, "log10_of_the_rate_per_second": {"r²SCAN": 10.1, "HSE06": 10.0, "DD-PBE0": 10.1, "HISS": 10.3, "HSE06, relaxed": 10.0}, "range_in_decades": 0.3, "H's_rate_over_D's": 1.2}}}, {"hop": "H moves among the metals", "saddles_on_the_way": 2, "H_moves_Å": [2.74], "film's_change": {"furthest_move": "O by 1.53 Å", "move_over_0.5_Å": "3 O and 1 Ga", "bonds_broken": "1 Ga–O", "bonds_made": "3 Ga–O"}, "saddle": {"its_unstable_mode_moves_most": "O", "hydrogen": [{"nearest_O_Å": 2.4, "its_metals": "Ga at 1.52 Å (3 O)", "Bader_charge_e": -0.32}], "moving_O's_metals": "Ga at 1.77 Å (4 O), Ga at 1.80 Å (4 O)", "atoms_within_3.5_Å_of_the_moving_O_xyz": "O 0.00 0.00 0.00; Ga 0.70 1.50 -0.62; Ga -0.45 -0.77 1.56; H 0.76 -2.27 -0.17; Ga 2.17 -1.76 -0.42; O 0.67 2.67 0.84; O -2.76 0.24 -0.80; O -1.78 -1.97 1.18; O -0.45 2.22 -1.86; O 1.07 -1.25 2.45; O -1.05 0.70 2.71; O 2.42 1.35 -1.20; Zn -2.40 -1.74 -0.69; Ga -0.76 2.40 1.97; Ga -2.08 1.40 -2.10; O -1.15 -2.37 -2.02", "imaginary_wavenumber_cm⁻¹": 88}, "end": {"hydrogen_is": "H on metal", "hydrogen": [{"nearest_O_Å": 2.364, "its_metals": "Ga at 1.53 Å (3 O)", "Bader_charge_e": -0.36}]}, "end_over_the_start_eV": {"r²SCAN": 0.2, "HSE06": 0.21, "DD-PBE0": 0.2, "HISS": 0.23, "HSE06, relaxed": 0.21}, "barrier_eV": {"r²SCAN": 0.46, "HSE06": 0.47, "DD-PBE0": 0.46, "HISS": 0.45, "HSE06, relaxed": 0.47}, "barrier's_range_across_methods": {"eV": 0.02, "percent_of_their_mean": 4}, "zero-point_change_eV": 0.03, "rates": {"100 °C": {"prefactor_THz": 0.61, "log10_of_the_rate_per_second": {"r²SCAN": 5.5, "HSE06": 5.5, "DD-PBE0": 5.6, "HISS": 5.7, "HSE06, relaxed": 5.4}, "range_in_decades": 0.3, "H's_rate_over_D's": 0.9}, "250 °C": {"prefactor_THz": 0.77, "log10_of_the_rate_per_second": {"r²SCAN": 7.4, "HSE06": 7.4, "DD-PBE0": 7.5, "HISS": 7.5, "HSE06, relaxed": 7.3}, "range_in_decades": 0.2, "H's_rate_over_D's": 1.0}, "400 °C": {"prefactor_THz": 0.85, "log10_of_the_rate_per_second": {"r²SCAN": 8.5, "HSE06": 8.4, "DD-PBE0": 8.5, "HISS": 8.6, "HSE06, relaxed": 8.4}, "range_in_decades": 0.2, "H's_rate_over_D's": 1.0}}}]}], "note_on_the_runs": "A run of rough relaxations has up to four, with the time of all and the steps of the longest.", "run_times": ["rough r²SCAN relaxations of a search, in our DFT code, 11 runs (169 atoms): 127 to 1,896 s each on 4 vCPUs (AMD EPYC, Intel Xeon).", "rough r²SCAN bands, with their saddles and descents, in our DFT code, 57 runs (169 atoms): 194 to 3,587 s each on 4 vCPUs (AMD EPYC, Intel Xeon).", "r²SCAN saddle search and single point, in our DFT code, 5 runs (169 atoms): 291 to 1,195 s each on 8 vCPUs (AMD EPYC, Intel Xeon).", "single points in HSE06, DD-PBE0, HISS, with the search for lower states, in our DFT code, 10 runs (169 atoms): 39 to 68 s each on one H100.", "HSE06 saddle search and single point, in our DFT code, 5 runs (169 atoms): 24 to 36 s each on one H100.", "r²SCAN relaxation and single point, in our DFT code, 5 runs (169 atoms): 192 to 373 s each on 8 vCPUs (AMD EPYC, Intel Xeon).", "HSE06 relaxation and single point, in our DFT code, 5 runs (169 atoms): 22 to 34 s each on one H100.", "the whole cell's rough r²SCAN force constants, by finite differences, in our DFT code, 9 runs (169 atoms): 176 to 240 s each on one H100.", "single points in r²SCAN, HSE06, DD-PBE0, HISS, with the search for lower states, in our DFT code, 4 runs (169 atoms): 38 to 54 s each on one H100."]}